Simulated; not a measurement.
{"formula": "RhNb3S6", "space_group": "P-1", "property": "electric field gradients and quadrupole couplings", "method": {"name": "r²SCAN", "program": "dft", "known_error": "In our tests on 74 crystals, 83 quadrupole couplings of various elements lay typically 10% from the measured ones, and within 25% four times in five, though small ones can be far off."}, "notes": ["The gradients are for atoms at rest. Vzz is the tensor's principal value of largest size. A coupling is the size of eQVzz/h, for the isotope's tabulated quadrupole moment Q (Stone, IAEA, INDC(NDS)-0833, 2021). A site's number counts its element's sites in the structure's order."], "caution": "Some of these results are doubtful; see the notes after them.", "structure": {"cell": {"a": 5.86, "b": 5.934, "c": 6.752, "alpha": 89.61, "beta": 65.05, "gamma": 60.37}, "sites": [["Rh", "1a", 0, 0, 0], ["Nb", "1g", 0, 0.5, 0.5], ["Nb", "2i", 0.3776, 0.7775, 0.4853], ["S", "2i", 0.1635, 0.2406, 0.755], ["S", "2i", 0.155, 0.0835, 0.2554], ["S", "2i", 0.4983, 0.5896, 0.7765]], "relaxed_in": "r²SCAN", "starting_structure": "a calculated one from the Alexandria database"}, "values": {"sites": {"Rh": {"Vzz_1e21_V_per_m2": -2.82, "asymmetry": 0.82}, "Nb1": {"Vzz_1e21_V_per_m2": 5.42, "asymmetry": 0.76, "Vzz_axis": "at 77° to its shortest bond (to S)", "isotope": "93Nb", "quadrupole_coupling_size_MHz": 41.9, "highest_NQR_line_MHz": 6.65}, "Nb2": {"Vzz_1e21_V_per_m2": -3.83, "asymmetry": 0.87, "Vzz_axis": "at 63° to its shortest bond (to S)", "isotope": "93Nb", "quadrupole_coupling_size_MHz": 29.6, "highest_NQR_line_MHz": 4.62}, "S1": {"Vzz_1e21_V_per_m2": 4.81, "asymmetry": 0.52, "isotope": "33S", "quadrupole_coupling_size_MHz": 8.07, "highest_NQR_line_MHz": 4.21}, "S2": {"Vzz_1e21_V_per_m2": 6.77, "asymmetry": 0.17, "isotope": "33S", "quadrupole_coupling_size_MHz": 11.4, "highest_NQR_line_MHz": 5.71}, "S3": {"Vzz_1e21_V_per_m2": 7.51, "asymmetry": 0.47, "isotope": "33S", "quadrupole_coupling_size_MHz": 12.6, "highest_NQR_line_MHz": 6.54}}}, "ground_state": {"method": "r²SCAN", "program": "dft", "energy_above_hull_meV_per_atom": 90, "magnetic_order": "none"}, "notes_on_the_results": {"notes": ["By Löwdin's projections, Nb1's d orbitals hold 4.11 electrons, and dxy + dx²−y² − (dxz + dyz)/2 − dz² is +0.30, with z along the axis of Vzz; Nb2's d orbitals hold 4.11 electrons, and dxy + dx²−y² − (dxz + dyz)/2 − dz² is −0.11, with z along the axis of Vzz. These counts move charge from anions to cations, so they compare only between sites with like neighbours, and to about 0.03 electron. A positive imbalance makes Vzz more positive, but uneven p orbitals, which aren't counted, often outweigh it.", "At Rh, S1, S2 and S3, a coarser mesh of k-points may change the gradient by up to a quarter, or by 0.04 × 10²¹ V/m² where it is small.", "Where the asymmetry is near 1, Vzz's sign and axis say little.", "The remaining notes are on the crystal's structure and ground state.", "The crystal lies 90 meV per atom above another structure of this formula, one built by analogy with a form of CoNb₃S₆, in space group P6_322."]}, "run_times": {"this_property": ["r²SCAN single point with electric field gradients, 2 runs (10 atoms): 28 s (1,089 k-points) and 52 s (2,352 k-points) on 16 vCPUs (Intel Xeon).", "r²SCAN single point (10 atoms, 567 k-points): 35 s on 16 vCPUs (Intel Xeon).", "Together these used 31 vCPU-minutes."]}}